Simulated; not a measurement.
{"what": "The passage of one Al atom through monolayer InSe with no defect.", "series": ["Metals through monolayer InSe with no defect (the metal changes)", "Al through openings in monolayer InSe (the opening changes)", "Al through sheets with no defect (the sheet changes)"], "method": "Plane-wave PAW DFT in our DFT code, with a smooth cutoff about 450 eV, Gaussian smearing of 0.01 eV, a dipole correction and a search for lower electronic states at each minimum and top. Structures, and every value that names no other method, are from r²SCAN+rVV10 on Γ alone, at its own lattice constant. The values of HSE06+rVV10, rev-vdW-DF2, RPBE are single points at those structures, and not their own minima or saddles. HSE06's rVV10 has our DFT code's own fitted damping. RPBE has no dispersion. Each value under energies includes the change that r²SCAN+rVV10 gave on a Γ-centred 3×3 k-mesh. The periodic cell is neutral, with one guest, and the sheet free-standing, with no substrate, metal film or field. Energies are static, with no zero-point or thermal terms, and with collinear spin and no spin–orbit coupling.", "search": "The learned potential PET-MAD-S 1.6 proposed the structures: it dropped the atom on up to ten spots of each face (or of one, where they're alike) and put it at 16 random places in the sheet, all within 2.9 Å of the cell's middle, and relaxed 4 ways through, of which 2 had their minima relaxed in DFT. The minima and tops given here were then relaxed in r²SCAN+rVV10, with every atom free and the cell fixed, the tops by a climbing elastic band. The atom was also dropped on any of the usual sites that those lacked in r²SCAN+rVV10 itself. The path is the lowest over all those hops, which may be joined through copies by symmetry. Hops that looked far lower than the highest weren't climbed. No path was tried on which the atom stays behind in place of one of the sheet's, so a lower route may exist. The landings and the path were chosen on the coarser k-mesh. In choosing the deepest minimum, one more within 0.15 eV of the lowest was also compared on the finer one.", "lab_check": "The barriers are unchecked, as we found no measured one for a metal's passage through a known opening. Against related measurements, mostly on supported sheets or bulk crystals, r²SCAN+rVV10 missed two of our marks. Taking a top under the free atom's energy plus 0.3 eV as passable, it gave 4 of 5 reported outcomes (3 of them inferred with DFT's help), but not the only one that was blocked, Au at bilayer silica. For K on graphene it gave a binding 46% (0.46 eV) stronger, and a height just over 7% lower, than those on graphite, against marks of 25% and 7%. It met our marks on 6 bond lengths in graphene's holes (1.2% off on average; 4 are EXAFS fits of N-doped carbon powders) and on adatoms' sites and magnetism (5 of 6 right, but not Co's site).", "known_errors": "The search can miss a lower path or minimum. A second one, with other random starts and twice the effort, moved 5 of 58 random cases' barriers by over 0.1 eV: one down by 0.4 eV (53%), and four up by 8 to 14%. Another learned potential led DFT to a barrier over 0.1 eV lower in 2 of 27 (by 4 to 5%), and to such a deeper minimum in 1 of 28 (by 7% of its binding). Cells about twice as large moved 10 barriers by 0.05 eV on average (1.5% of their mean, but 45% of the smallest), and their binding energies by up to 7%, though the cases that depend most on the k-mesh weren't among them. In 4 cases VASP, on the same structures, differed by up to 0.02 eV in the barrier (at most 8%) and up to 0.13 eV in the binding energy (29% of that one).", "definitions": "A minimum counts if the guest has pulled none of the sheet's atoms from its place, or else only where no other was found. A landing is the lowest such one that an atom dropped from that side relaxed into, which can lie within the sheet, or at which the proposed paths stopped at over 3.2 Å from the middle on that side, if the way from there has the same top. A barrier is the path's top over that landing, so it leaves out the energy to get away again afterwards. The binding energy is the free atom's and the empty sheet's, less that of the deepest minimum that counts, which needn't lie on the path. A height is over the sheet's middle plane, as that lies about the atom. The solid metal is fcc Al. An atom is out of its place if it has lost over half of its bonds or, except at a landing, if the guest has taken its site. Such exchanges weren't searched for, and can lie much deeper.", "doubts": ["Some of these results are doubtful; see the notes after them."], "empty_sheet": {"cell": "In32Se32", "unstrained_lattice_constant_A": 4.007, "faces_are_alike": true, "widest_straight_channel_radius_to_the_nuclei_A": 2.31, "cell_moment_muB": {"r²SCAN+rVV10": 0.0, "HSE06+rVV10": 0.0, "rev-vdW-DF2": 0.0, "RPBE": 0.0}, "highest_filled_and_lowest_empty_level_from_the_upper_vacuum_eV": {"r²SCAN+rVV10": [-6.32, -4.19], "HSE06+rVV10": [-6.59, -4.11]}}, "free_atom_moment_muB": {"r²SCAN+rVV10": 1.0, "HSE06+rVV10": 1.0, "rev-vdW-DF2": 1.0, "RPBE": 1.0}, "energies": {"barrier_from_above_eV": {"r²SCAN+rVV10": 0.69, "HSE06+rVV10": 0.68, "rev-vdW-DF2": 0.92, "RPBE": 0.96}, "binding_energy_eV": {"r²SCAN+rVV10": 1.07, "HSE06+rVV10": 1.14, "rev-vdW-DF2": 1.43, "RPBE": 0.9}, "top_over_the_free_atom_eV": {"r²SCAN+rVV10": -0.37, "HSE06+rVV10": -0.46, "rev-vdW-DF2": -0.51, "RPBE": 0.05}, "deepest_minimum_over_the_solid_metal_eV": {"r²SCAN+rVV10": 2.67}, "top_over_the_solid_metal_eV": {"r²SCAN+rVV10": 3.36}}, "agreement": {"barrier_from_above": "The 4 functionals span 0.28 eV (41% of r²SCAN+rVV10's value), and agree on the sign.", "binding_energy": "The 4 functionals span 0.53 eV (50% of r²SCAN+rVV10's value), and agree on the sign.", "top_over_the_free_atom": "The 4 functionals span 0.56 eV (151% of r²SCAN+rVV10's value), and differ in sign."}, "rates": {"about": "log₁₀ of the passages a second of an atom at the upper landing, by Arrhenius's law with an assumed, and not calculated, attempt frequency of 10¹³ per second. It leaves out getting away on the far side, and the atom's leaving by easier ways.", "at_100_C": {"r²SCAN+rVV10": 3.7, "HSE06+rVV10": 3.8, "rev-vdW-DF2": 0.6, "RPBE": 0.0, "spread_in_decades": 3.8}, "at_400_C": {"r²SCAN+rVV10": 7.8, "HSE06+rVV10": 7.9, "rev-vdW-DF2": 6.1, "RPBE": 5.8, "spread_in_decades": 2.1}}, "landing_from_above": {"height_A": 4.34, "nearest_neighbours_A": {"Se": [2.82, 2.82, 2.82]}, "guest_hirshfeld_moment_muB": 0.04, "guest_bader_charge_e": 0.83, "largest_move_of_a_sheet_atom_A": 0.1, "cell_moment_muB": {"r²SCAN+rVV10": 1.0, "HSE06+rVV10": 1.0, "rev-vdW-DF2": 0.95, "RPBE": 0.99}, "about_the_moments": "On the finer k-mesh r²SCAN+rVV10 gives the cell 0.75 μB, so these moments, and the splitting of any levels, come partly from the coarser one.", "highest_filled_and_lowest_empty_level_from_the_upper_vacuum_eV": {"r²SCAN+rVV10": [-4.03, -3.96], "HSE06+rVV10": [-4.02, -3.88]}}, "top_of_the_path": {"height_A": -0.0, "nearest_neighbours_A": {"Se": [2.56, 2.56], "In": [2.83, 2.83, 2.83, 2.83]}, "guest_hirshfeld_moment_muB": 0.01, "guest_bader_charge_e": 0.89, "largest_move_of_a_sheet_atom_A": 0.58, "cell_moment_muB": {"r²SCAN+rVV10": 1.0, "HSE06+rVV10": 1.0, "rev-vdW-DF2": 0.99, "RPBE": 1.0}, "about_the_moments": "On the finer k-mesh r²SCAN+rVV10 gives the cell 0.56 μB, so these moments, and the splitting of any levels, come partly from the coarser one.", "highest_filled_and_lowest_empty_level_from_the_upper_vacuum_eV": {"r²SCAN+rVV10": [-4.41, -4.32], "HSE06+rVV10": [-4.43, -4.25]}, "energy_of_bending_the_sheet_alone_eV": 1.18}, "path": {"about": "From above to below, in r²SCAN+rVV10, without the finer mesh. Energies count from the landing from above, and the images' include the smearing's entropy.", "steps": [{"minimum_eV": 0.0, "height_A": 4.34, "nearest_neighbours_A": {"Se": [2.82, 2.82, 2.82]}}, {"hop": "climbed", "top_eV": 0.55, "images_height_A": [4.34, 4.15, 3.72, 3.11, 2.84], "images_eV": [0.0, 0.3, 0.55, 0.44, 0.42], "images_cell_moment_muB": [1.0, 1.0, 1.0, 1.0, 1.0]}, {"minimum_eV": 0.42, "height_A": 2.84, "nearest_neighbours_A": {"Se": [2.44, 2.44, 2.47], "In": [2.6]}}, {"hop": "a copy of another by symmetry", "top_eV": "at one of its ends", "images_height_A": [2.84, 2.75, 2.06, 1.3, 1.07, 1.07, 0.49, 0.0], "images_eV": [0.42, 0.49, 0.53, 0.25, 0.41, 0.24, 0.61, 0.74], "images_cell_moment_muB": [1.0, 1.0, 1.0, 1.0, 1.0, 1.0, 1.0, 1.0], "its_dips_relaxed": [{"minimum_eV": 0.16, "height_A": 1.17, "nearest_neighbours_A": {"Se": [2.39, 2.47], "In": [2.74]}}, {"minimum_eV": 0.16, "height_A": 1.17, "nearest_neighbours_A": {"Se": [2.39, 2.47], "In": [2.74]}}]}, {"minimum_eV": 0.74, "height_A": -0.0, "nearest_neighbours_A": {"Se": [2.56, 2.56], "In": [2.83, 2.83, 2.83, 2.83]}}, {"hop": "climbed", "top_eV": "at one of its ends", "images_height_A": [-0.0, -0.49, -1.07, -1.07, -1.3, -2.06, -2.75, -2.84], "images_eV": [0.74, 0.61, 0.24, 0.41, 0.25, 0.53, 0.49, 0.42], "images_cell_moment_muB": [1.0, 1.0, 1.0, 1.0, 1.0, 1.0, 1.0, 1.0], "its_dips_relaxed": [{"minimum_eV": 0.16, "height_A": -1.17, "nearest_neighbours_A": {"Se": [2.39, 2.47], "In": [2.74]}}, {"minimum_eV": 0.16, "height_A": -1.17, "nearest_neighbours_A": {"Se": [2.39, 2.47], "In": [2.74]}}]}, {"minimum_eV": 0.42, "height_A": -2.84, "nearest_neighbours_A": {"Se": [2.44, 2.44, 2.47], "In": [2.6]}}, {"hop": "a copy of another by symmetry", "top_eV": 0.55, "images_height_A": [-2.84, -3.11, -3.72, -4.15, -4.34], "images_eV": [0.42, 0.44, 0.55, 0.3, 0.0], "images_cell_moment_muB": [1.0, 1.0, 1.0, 1.0, 1.0]}, {"minimum_eV": 0.0, "height_A": -4.34, "nearest_neighbours_A": {"Se": [2.82, 2.82, 2.82]}}], "higher_paths_tops_eV": [0.8, 0.91]}, "structures": {"about": "Cartesian positions in Å, from r²SCAN+rVV10, of the guest and of 24 of the sheet's atoms about its way.", "cell": [[16.03, 0.0, 0.0], [-8.015, 13.882, 0.0], [0.0, 0.0, 19.0]], "empty": ["In 0.00 2.31 1.39", "In 0.00 2.31 -1.39", "Se 2.00 1.16 2.67", "Se 2.00 1.16 -2.67", "Se 0.00 4.63 2.67", "Se 0.00 4.63 -2.67", "In 2.00 -1.16 1.39", "In 2.00 -1.16 -1.39", "Se 4.01 -2.31 2.67", "Se 4.01 -2.31 -2.67", "In 4.01 2.31 1.39", "In 4.01 2.31 -1.39", "Se -4.01 -2.31 2.67", "Se -4.01 -2.31 -2.67", "In -4.01 2.31 1.39", "In -4.01 2.31 -1.39", "Se -2.00 1.16 2.67", "Se -2.00 1.16 -2.67", "In 0.00 -4.63 1.39", "In 0.00 -4.63 -1.39", "In -2.00 -1.16 1.39", "In -2.00 -1.16 -1.39", "Se 0.00 -2.31 2.67", "Se 0.00 -2.31 -2.67"], "landing_from_above": ["Al 0.00 0.00 4.29", "In 0.00 2.37 1.32", "In 0.00 2.32 -1.47", "Se 1.98 1.14 2.64", "Se 2.01 1.16 -2.71", "Se 0.00 4.62 2.68", "Se 0.00 4.65 -2.68", "In 2.06 -1.19 1.31", "In 2.01 -1.16 -1.47", "Se 4.00 -2.31 2.68", "Se 4.03 -2.33 -2.68", "In 4.07 2.35 1.38", "In 4.01 2.31 -1.42", "Se -4.00 -2.31 2.68", "Se -4.03 -2.33 -2.68", "In -4.07 2.35 1.38", "In -4.01 2.31 -1.42", "Se -1.98 1.14 2.64", "Se -2.01 1.16 -2.71", "In 0.00 -4.71 1.38", "In 0.00 -4.63 -1.42", "In -2.06 -1.19 1.31", "In -2.01 -1.16 -1.47", "Se 0.00 -2.28 2.63", "Se 0.00 -2.32 -2.70"], "top_of_the_path": ["Al 0.00 -0.79 0.00", "In 0.00 2.28 1.39", "In 0.00 2.27 -1.38", "Se 2.05 1.25 2.74", "Se 2.05 1.24 -2.74", "Se 0.00 4.62 2.72", "Se 0.00 4.61 -2.71", "In 2.41 -1.01 1.46", "In 2.42 -1.02 -1.46", "Se 4.15 -2.40 2.80", "Se 4.16 -2.40 -2.81", "In 4.04 2.38 1.40", "In 4.03 2.38 -1.40", "Se -4.16 -2.40 2.80", "Se -4.15 -2.40 -2.80", "In -4.03 2.38 1.40", "In -4.03 2.38 -1.40", "Se -2.05 1.24 2.74", "Se -2.05 1.25 -2.74", "In 0.00 -4.84 1.38", "In 0.00 -4.84 -1.38", "In -2.42 -1.02 1.46", "In -2.41 -1.01 -1.46", "Se 0.00 -2.27 2.09", "Se 0.00 -2.27 -2.09"]}, "notes_on_the_results": {"doubts": ["The finer k-mesh moved r²SCAN+rVV10's binding energy from 1.36 to 1.07 eV, so it probably depends on the cell's size too. On that mesh the guest leaves a band partly filled, which at this coverage costs an energy that a lone atom wouldn't pay."]}, "run_times": ["relaxation with r²SCAN+rVV10 in our DFT code (4 atoms): 9 s on 8 vCPUs (AMD EPYC).", "starting structures, relaxed by the learned potential PET-MAD-S 1.6 (64 atoms): 29 s on 4 vCPUs (AMD EPYC).", "r²SCAN+rVV10 relaxations in our DFT code, with searches for lower electronic states, 16 runs (64 to 65 atoms): 48 to 258 s each on 16 vCPUs (AMD EPYC, Intel Xeon).", "a search for resting places and paths, by the learned potential PET-MAD-S 1.6 (65 atoms): 1,424 s on 8 vCPUs (AMD EPYC).", "r²SCAN+rVV10 climbing elastic band in our DFT code, with a search for lower electronic states at its top, 5 runs (65 atoms): 855 to 3,805 s each on 16 vCPUs (AMD EPYC, Intel Xeon).", "single points in our DFT code, with searches for lower electronic states, by r²SCAN+rVV10, rev-vdW-DF2, RPBE, 5 runs (1 to 65 atoms): 148 to 661 s each on 16 vCPUs (AMD EPYC, AMD EPYC 9755).", "HSE06+rVV10 single point in our DFT code, started from r²SCAN+rVV10's, with searches for lower electronic states, 4 runs (1 to 65 atoms): 21 to 27 s each on one H200.", "single points in our DFT code, with searches for lower electronic states, by r²SCAN+rVV10 (64 atoms): 46 s on 16 vCPUs (AMD EPYC).", "r²SCAN+rVV10 relaxation of the solid metal in our DFT code (1 atoms): 6 s on 8 vCPUs (AMD EPYC)."]}